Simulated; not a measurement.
{"formula": "SrPt3", "space_group": "R-3m", "property": "relaxed structure and formation energy", "method": {"name": "r²SCAN", "program": "our DFT code", "known_error": "On alloys and other crystals with few anions or none in our tests, it missed measured formation enthalpies by 0.05 eV per atom and volumes by 1.5% on average. Its competing phases and elements may have used any of our builds. Put on one zero, their energies agreed within 0.13 meV per atom in nine of ten, but about one magnetic run in fifty ended in another state."}, "notes": ["A learned potential took the relaxation's first steps, and DFT finished it. No distortion of lower symmetry was looked for, except any that an order of spins or orbitals brings, so the crystal may be unstable against one.", "The values with spin–orbit coupling rest on a further run, with no atom moved. All the others leave it out. In our tests on six compounds, our DFT code and VASP differed by 0.01 eV per atom on average in the coupling's effect on the formation energy.", "The hull is built from a list of measured and predicted phases of these elements, in the same method. Most of those were relaxed by a learned potential and then loosely by DFT, which in a few left the potential's cell as it was.", "In our tests the cohesive energies of 22 transition metals missed by 0.4 eV per atom on average, and a compound carries its elements' errors in proportion.", "The states at the Fermi level are averaged over about 0.1 eV.", "A label such as Sr1 counts that element's sites, in the structure's order.", "The formation energy is relative to fcc Sr (ferromagnetic in r²SCAN, unlike the real metal; the moments lower that metal by about 8 meV per Sr atom) and fcc Pt.", "Our list of phases has no other structure of this formula, so none was compared."], "structure": {"cell": {"a": 5.483, "c": 26.647}, "sites": [["Sr", "3a", 0, 0, 0], ["Sr", "6c", 0, 0, 0.1409], ["Pt", "3b", 0, 0, 0.5], ["Pt", "6c", 0, 0, 0.3319], ["Pt", "18h", 0.1659, 0.8341, 0.2506]], "relaxed_in": "r²SCAN", "before_relaxation": {"source": "a calculated one from the Open Quantum Materials Database", "space_group": "R-3m", "cell": {"a": 5.506, "c": 26.791}, "sites": [["Sr", "3a", 0, 0, 0], ["Sr", "6c", 0, 0, 0.1409], ["Pt", "3b", 0, 0, 0.5], ["Pt", "6c", 0, 0, 0.3319], ["Pt", "18h", 0.1659, 0.8341, 0.2504]]}}, "values": {"formation_energy_eV_per_atom": -0.782, "energy_above_hull_meV_per_atom": 0, "cohesive_energy_eV_per_atom": 5.49, "band_gap_eV": 0.0, "states_at_fermi_level_per_eV_per_atom": 0.54, "unenhanced_sommerfeld_coefficient_mJ_per_K2_per_mol_of_atoms": 1.27, "density_g_per_cm3": 14.49, "volume_Å3_per_atom": 19.27, "magnetic_order": "none", "formation_energy_with_spin_orbit_eV_per_atom": -0.749, "band_gap_with_spin_orbit_eV": 0.0, "states_at_fermi_level_with_spin_orbit_per_eV_per_atom": 0.55, "dimensions_of_bonding": 3, "is_polar": false, "nearest_neighbours_Å": {"Pt–Pt": 2.68, "Sr–Pt": 3.15}, "neighbours": {"Sr1": "18 Pt (6 at 3.17 and 12 at 3.52 Å) and 2 Sr at 3.75 Å", "Sr2": "12 Pt (6 at 3.15, 3 at 3.24 and 3 at 3.32 Å) and 4 Sr (3 at 3.45 and 1 at 3.75 Å)", "Pt1": "6 Pt at 2.74 Å and 6 Sr at 3.24 Å [icosahedron]", "Pt2": "9 Pt (3 at 2.68, 3 at 2.75 and 3 at 3.17 Å) and 3 Sr at 3.17 Å", "Pt3": "7 Pt at 2.68 to 2.75 Å and 5 Sr (2 at 3.15, 1 at 3.32 and 2 at 3.52 Å) [icosahedron]"}, "lowest_mixture_of_other_formulas": [{"formula": "Sr2Pt7", "space_group": "R-3m", "share_of_atoms": 0.75, "formation_energy_eV_per_atom": -0.725, "structure_is_from": "Alexandria"}, {"formula": "SrPt2", "space_group": "Fd-3m", "share_of_atoms": 0.25, "formation_energy_eV_per_atom": -0.946, "structure_is_from": "the Materials Project"}], "energy_above_that_mixture_meV_per_atom": -1}, "notes_on_the_results": {"notes": ["The relaxed crystal is itself among the listed phases, one from OQMD.", "No lower state came from starting with parallel spins."]}, "run_times": {"relaxation_and_ground_state": ["The learned potential PET-MAD, first guess at the structure, which DFT may not use (12 atoms): 12 s on 4 vCPUs (Intel Xeon).", "Our DFT code, r²SCAN single point, 5 runs (12 atoms): from 10 s (196 k-points, light settings) to 23 s (196 k-points, spin-polarised, light settings) on 4 vCPUs, summing to 79 s.", "Our DFT code, r²SCAN relaxation, 2 runs (12 atoms, 4 steps): 8 s (196 k-points) and 19 s (500 k-points) on 16 vCPUs (AMD EPYC).", "Our DFT code, r²SCAN single point with band energies (12 atoms, 196 k-points, bands at 98 k-points): 12 s on 16 vCPUs (AMD EPYC).", "Our DFT code, r²SCAN single point with density of states (12 atoms, 108 k-points, 864-point k-mesh for the density of states): 12 s on 16 vCPUs (AMD EPYC).", "Our DFT code, r²SCAN+SOC single point with density of states (12 atoms, 108 k-points, 864-point k-mesh for the density of states): 33 s on 16 vCPUs (AMD EPYC).", "Together these used 28 vCPU-minutes."]}}